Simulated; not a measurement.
{"formula": "FeAuZn", "space_group": "P4/nmm", "property": "Mössbauer parameters", "of": {"nucleus": "197Au"}, "method": {"name": "r²SCAN", "program": "dft", "known_error": "Those of linear gold(I) were 11 to 38% too small, and those of square-planar gold(III) up to 1.9 mm/s off, most of all where the measured one is near zero. These runs use the DFT code's usual PAW data, as the ground state did."}, "notes": ["The hyperfine field rests on the calculated magnetic order, leaves out its orbital and dipolar parts, which can be as large, and isn't given as a value. It has hardly been tested at this nucleus, and may be several times off.", "Spin–orbit coupling is left out, which can move the gradients at and beside Au. In our tests it moved some heavy elements' by next to nothing, and Bi's in Bi₂Se₃ by over half.", "The gradients are those of the magnetic state, whose order, uneven filling of the orbitals or slight distortion can give a site a gradient or an asymmetry that the structure's symmetry forbids.", "The remaining notes are on the crystal's structure and ground state.", "r²SCAN puts the magnetic metals Cr, Fe and Co too low in energy beside many of their compounds, so one that has been made can seem unstable, most of all where that element is among its competing phases.", "r²SCAN can give a metal moments that are too large, or that the real one lacks, and can choose the wrong order."], "structure": {"origin_choice": 2, "cell": {"a": 3.068, "c": 9.199}, "sites": [["Fe", "2c", 0.25, 0.25, 0.0618], ["Au", "2c", 0.25, 0.25, 0.3896], ["Zn", "2c", 0.25, 0.25, 0.7785]], "relaxed_in": "r²SCAN", "starting_structure": "a calculated one from the Alexandria database"}, "values": {"sites": {"Au": {"isomer_shift_mm_per_s": null, "quadrupole_splitting_mm_per_s": -0.29, "Vzz_1e21_V_per_m2": -2.71, "asymmetry": 0, "Vzz_axis": "along c", "contact_hyperfine_field_T": null}}}, "ground_state": {"method": "r²SCAN", "program": "dft", "energy_above_hull_meV_per_atom": 89, "magnetic_order": "antiferromagnetic"}, "notes_on_the_results": {"notes": ["The parameters are for atoms at rest. Velocities are for the γ ray of 77.3 keV. The splitting has the sign of eQVzz, for the ground level's tabulated quadrupole moment Q of +547 mb (Stone, IAEA, INDC(NDS)-0833, 2021).", "At Au the isomer shift comes out as +1.21 mm/s.", "At Au, a coarser mesh of k-points changes the quadrupole splitting by 0.05 mm/s.", "At Au the calculation gives a contact hyperfine field of size 13.0 T.", "By Löwdin's projections in the DFT code, Au's d orbitals hold 9.78 electrons, and dxy + dx²−y² − (dxz + dyz)/2 − dz² is +0.01, with z along the axis of Vzz. These counts move charge from anions to cations, so they compare only between sites with like neighbours, and to about 0.03 electron. A positive imbalance makes Vzz more positive, but uneven p orbitals, which aren't counted, often outweigh it.", "The isomer shift is against a source in Pt, from the density at the nucleus by a straight line that is fitted to the measured shifts of 12 sites. It misses those by nearly a fifth of their range, so the shift isn't given as a value."]}, "run_times": {"this_property": ["r²SCAN single point with electric field gradients (12 atoms, 1,156 k-points, spin-polarised): 56 s on 16 vCPUs (Intel Xeon).", "r²SCAN single point with electric field gradients on a coarser k-mesh as a check (12 atoms, 512 k-points, spin-polarised): 51 s on 4 vCPUs (Intel Xeon).", "r²SCAN single point (12 atoms, 512 k-points, spin-polarised): 40 s on 16 vCPUs (AMD EPYC).", "Together these used 29 vCPU-minutes."]}}